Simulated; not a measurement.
{"formula": "YRh5P2", "space_group": "Immm", "property": "Bader charges", "method": {"name": "r²SCAN, with Bader's analysis of the density", "program": "our DFT code", "known_error": "In our tests on over 100 crystals, our DFT code's and VASP's mean charges of an element differed by 0.01 e in the median, and by about 0.3 e at most, in perchlorates, where our DFT code's match a calculation with all the electrons."}, "notes": ["A Bader charge is not an oxidation state: in a salt it's usually smaller, and in an alloy it also counts how the atoms share the space.", "Our own script averages the atoms' charges, and gives any maximum of the density on a bond between two like atoms of a non-metal or metalloid to those atoms.", "Electrons between the atoms, as in an electride, count as an atom's unless the density has a maximum there."], "structure": {"cell": {"a": 3.868, "b": 6.702, "c": 9.361}, "sites": [["Y", "2a", 0, 0, 0], ["Rh", "2d", 0.5, 0, 0.5], ["Rh", "8l", 0, 0.2025, 0.3508], ["P", "4j", 0.5, 0, 0.257]], "relaxed_in": "r²SCAN", "starting_structure": "a calculated one from the Alexandria database"}, "values": {"mean_charges_e": {"Y": 1.84, "Rh": -0.31, "P": -0.13}, "mean_basin_volumes_Å3": {"Y": 14.6, "Rh": 16.1, "P": 13.0}}, "ground_state": {"method": "r²SCAN", "program": "our DFT code", "energy_above_hull_meV_per_atom": 29, "magnetic_order": "none"}, "run_times": {"this_property": ["Our DFT code, r²SCAN single point with Bader charges (8 atoms, 864 k-points): 38 s on 4 vCPUs (AMD EPYC)."]}}